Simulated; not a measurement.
{"formula": "Gd(OH)2I", "space_group": "P2_1/m", "property": "band gap", "method": {"name": "HSE06, without phonons or spin–orbit coupling, but for the values that name the coupling", "program": "dft", "known_error": "In our tests on 150 semiconductors to which it gave 1 to 4 eV, HSE06 missed the measured gap by 0.3 eV on average, and was up to about 1 eV too narrow in ionic ones."}, "notes": ["Whether the gap is direct is judged in the zone of the magnetic cell, which is twice as large as the crystal's primitive cell and folds its bands.", "That is with the moments along c, and is only an estimate, since a magnet's band edges may be other states in the two methods.", "The remaining notes are on the crystal's structure and ground state.", "r²SCAN+rVV10 can choose the wrong magnetic order, or give one to a crystal that really has none."], "values": {"band_gap_eV": 3.75, "gap_type": "direct", "least_direct_gap_eV": 3.75, "band_gap_with_spin_orbit_eV": 3.37}, "structure": {"cell": {"a": 6.342, "b": 3.86, "c": 7.448, "beta": 109.44}, "sites": [["Gd", "2e", 0.2081, 0.25, 0.3997], ["O", "2e", 0.0555, 0.25, 0.6468], ["O", "2e", 0.6071, 0.25, 0.4314], ["H", "2e", 0.1591, 0.25, 0.7764], ["H", "2e", 0.612, 0.25, 0.3028], ["I", "2e", 0.7198, 0.25, 0.9248]], "relaxed_in": "r²SCAN+rVV10", "starting_structure": "a calculated one, made by putting other elements into a structure from the Materials Project or the Crystallography Open Database and relaxing it with the learned potential PET-OMat"}, "ground_state": {"method": "r²SCAN+rVV10", "program": "dft", "energy_above_hull_meV_per_atom": 0, "band_gap_eV": 2.57, "band_gap_with_spin_orbit_eV": 2.19, "magnetic_order": "antiferromagnetic"}, "notes_on_the_results": {"notes": ["The gap with spin–orbit coupling is HSE06's, less the 0.38 eV that the coupling takes from the gap in r²SCAN+rVV10 on this structure."]}, "run_times": {"this_property": ["HSE06 single point with band energies (24 atoms, 30 k-points, bands at 7 k-points, spin-polarised): 99 s on 16 vCPUs (Intel Xeon)."]}}